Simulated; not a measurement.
{"formula": "Tl3CrNp2S6", "space_group": "C2/m", "property": "refractive index and optical absorption", "method": {"name": "r²SCAN by independent particles, moved to HSE06's gap, without excitons, local fields, phonons or spin–orbit coupling", "program": "dft", "known_error": "In our test on PbTe, whose gap spin–orbit coupling nearly closes, this method falsely made it a solar cell of 28% efficiency."}, "notes": ["Spin–orbit coupling, which is left out, splits a partly filled f shell, and may change the gap and this spectrum markedly.", "HSE06 can open a false gap in a magnetic chalcogenide, pnictide or intermetallic compound of V, Cr, Fe, Co or Ni that is really a metal, or make a real gap far too wide: in one of our tests three times the measured one.", "The onsets share the error of HSE06's gap. We have no test on such magnets, and in our tests on four magnetic dioxides of actinides HSE06 missed the measured gap by 0.3 eV on average.", "The remaining notes are on the crystal's structure and ground state.", "A partly filled 5f shell has several states in r²SCAN, and a calculation can end in one that is up to 0.1 eV per atom above the lowest, with another gap and another ranking of the magnetic orders.", "The ground state's moments on neptunium are the spins alone, without the orbital moments that spin–orbit coupling brings. The real moments on neptunium, and their order, may be quite different, or they may vanish.", "r²SCAN puts the filled 5f levels of neptunium too high and the empty ones too low, so the real gap may be much wider than r²SCAN's.", "With spin–orbit coupling a gap in r²SCAN is usually too narrow, so it needn't be nearer the real one than the gap without.", "r²SCAN can choose the wrong magnetic order, or give one to a crystal that really has none."], "caution": "Some of these results are doubtful; see the notes after them.", "values": {"refractive_index_at_long_wavelengths": 3.12, "electronic_permittivity": 9.7, "refractive_index_at_589_nm": 2.73, "refractive_index_at_589_nm_by_polarisation": {"along b": 2.48, "at 34° from a": 2.74, "at 17° from c": 2.96}, "birefringence_at_long_wavelengths": 0.447, "birefringence_at_589_nm": 0.485, "abbe_number": null, "onset_of_direct_absorption_at_1_per_μm_eV": 1.02, "onset_above_band_gap_eV": 0.13, "onset_of_direct_absorption_at_10_per_μm_eV": 1.08, "direct_absorption_at_589_nm_per_μm": 9.9, "efficiency_of_an_ideal_solar_cell_0.5_μm_thick_by_direct_absorption_percent": 26.2}, "structure": {"cell": {"a": 6.855, "b": 11.927, "c": 7.802, "beta": 107.26}, "sites": [["Tl", "2a", 0, 0, 0], ["Tl", "4g", 0, 0.3264, 0], ["Cr", "2d", 0, 0.5, 0.5], ["Np", "4h", 0, 0.1639, 0.5], ["S", "4i", 0.2626, 0, 0.6994], ["S", "8j", 0.2119, 0.3491, 0.6892]], "relaxed_in": "r²SCAN", "starting_structure": "a calculated one from the Alexandria database"}, "ground_state": {"method": "r²SCAN", "program": "dft", "energy_above_hull_meV_per_atom": 55, "magnetic_order": "antiferromagnetic"}, "notes_on_the_results": {"notes": ["Spin–orbit coupling takes much of r²SCAN's gap, so this spectrum, which lacks it, may be far from the real one.", "Every transition is moved up by 0.76 eV, which makes the least direct gap 0.97 eV, as in HSE06. The band gap in HSE06 is 0.89 eV, and without phonons nothing is absorbed between the two.", "The transition across r²SCAN's least direct gap is forbidden or nearly so: its Kane energy 2|p|²/m is under 0.01 eV. No transition at that point up to 3.0 eV higher has a mean Kane energy of 1 eV.", "Some polarisation reaches 1 per μm at 1.00 eV, and at 1.43 eV all of them do, a spread of 0.42 eV. The first polarisation lies at 6° from a and the last nearly perpendicular to the ab plane, 88° apart.", "Up to 8 eV, the mean ε₂, smoothed by 0.1 eV, has peaks of 6.6 at 1.3 eV, 3.7 at 1.8 eV and 12 at 4.8 eV.", "Light of 589 nm lies above the direct gap, so the index there is the real part of a complex one, which we haven't tested and which can change fast with the wavelength. The mean index rises by 0.1552 from 656 to 486 nm, for an Abbe number of 11.1, which doesn't count, since the crystal absorbs at or near those wavelengths.", "Sunlight (AM1.5G) offers 52.1 mA/cm² above the band gap of 0.89 eV, of which a film 500 nm thick on a mirror, with no reflection at its front, absorbs 47.6 by direct transitions. With only the radiative loss of a perfect absorber with that gap, a film's efficiency would be 26.2%. That is as uncertain as the absorption near the edge.", "The shift exceeds the gap that it corrects, so the strength of the absorption near the edge is uncertain. Where that absorption is strong, the index is uncertain too, even at long wavelengths. In a magnet one shift for all transitions is crude, and those within an ion's own shell, which colour many such crystals, are missing. With Tl and Np, spin–orbit coupling could lower the edge by anything from almost nothing to about 1.2 eV, and no value from this spectrum is corrected for that. If p, d or f levels of Tl and Np form a band edge, spin–orbit coupling mixes them, which can brighten a weak or forbidden transition, though not one that parity forbids, and can shrink the spread between polarisations. r²SCAN misplaces the f levels of Np, so the transitions from or to them are unreliable."]}, "run_times": {"this_property": ["HSE06 single point with band energies (24 atoms, 12 k-points, bands at 6 k-points, spin-polarised): 39 min on 16 vCPUs (Intel Xeon).", "HSE06 single point with band energies, 2 runs (24 atoms, 12 k-points, spin-polarised): 12 min (bands at 6 k-points) and 16 min (bands at 7 k-points) on 32 vCPUs (Intel Xeon).", "PBEsol+U single point, 6 runs (24 atoms, 9 k-points, spin-polarised): 18 s to 5.9 min each on 4 vCPUs (Intel Xeon), summing to 8.3 min.", "PBEsol+U search for the lowest filling of the orbitals (24 atoms, 9 k-points, spin-polarised, light settings): 18 min on 4 vCPUs (Intel Xeon).", "r²SCAN single point with independent-particle optics, 2 runs (24 atoms, 96 k-points, spin-polarised): 2.9 min (1 k-point for the optics, 89 empty bands) and 76 min (169 empty bands, k·p interpolation between the k-points) on 16 vCPUs (Intel Xeon).", "Together these used 48 vCPU-hours."]}}